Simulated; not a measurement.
{"formula": "ZnSc2S4", "space_group": "Fd-3m", "property": "relaxed structure and ground state", "method": {"name": "rev-vdW-DF2", "program": "VASP 6.6.1", "in_general": "The crystal is relaxed with density functional theory in VASP, a plane-wave PAW code, using rev-vdW-DF2, a nonlocal van der Waals functional, with spin. DFT starts from a learned potential's guess (PET-MAD or PET-OMat) where that lies near the starting structure, and from the starting structure too where the guess goes far. A few collinear magnetic orders are tried wherever a moment survives, and the relaxation keeps the starting symmetry unless such an order lowers it. All this is at 0 K, for perfectly ordered crystals, without zero-point energy, spin–orbit coupling or a Hubbard U. VASP gives the energies, forces and stresses, and our own optimiser moves the atoms and the cell, with the stress corrected for the finite cutoff."}, "structure": {"origin_choice": 2, "cell": {"a": 10.472}, "sites": [["Zn", "8a", 0.125, 0.125, 0.125], ["Sc", "16d", 0.5, 0.5, 0.5], ["S", "32e", 0.2548, 0.2548, 0.2548]], "relaxed_in": "rev-vdW-DF2", "starting_structure": "a calculated one from the Materials Project", "before_relaxation": {"space_group": "Fd-3m", "origin_choice": 2, "cell": {"a": 10.5}, "sites": [["Zn", "8a", 0.125, 0.125, 0.125], ["Sc", "16d", 0.5, 0.5, 0.5], ["S", "32e", 0.2544, 0.2544, 0.2544]]}}, "values": {"volume_Å3_per_atom": 20.51, "density_g_per_cm3": 3.28, "formation_energy_eV_per_atom": -1.697, "band_gap_eV": 0.5, "least_direct_gap_eV": 0.5, "magnetic_order": "none"}, "notes_on_the_results": {"notes": ["Relaxed ZnSc₂S₄: space group Fd-3m, 14 atoms in the primitive cell, 20.51 Å³ per atom, 3.28 g/cm³", "Neighbours: Zn has 4 S at 2.35 Å [ZnS₄ tetrahedron]. Sc has 6 S at 2.57 Å [ScS₆ octahedron]. S has 1 Zn at 2.35 Å and 3 Sc at 2.57 Å. The shortest Sc–Sc distance is 3.70 Å.", "Formation energy: −1.697 eV per atom, from hcp Zn (space group P6_3/mmc), hcp Sc (space group P6_3/mmc) and orthorhombic S₈ (space group Fddd).", "Magnetism: no moments survive from a start with parallel spins.", "Band gap (rev-vdW-DF2): 0.50 eV, direct, at Γ."]}, "run_times": {"this_calculation": ["VASP, rev-vdW-DF2 single point, 2 runs (14 atoms): 45 s (16 k-points, spin-polarised, light settings) and 77 s (4×4×4 k-mesh) on 16 vCPUs.", "The learned potential PET-OMat, finite-difference Hessian to precondition DFT's relaxation (14 atoms): 11 s on 4 vCPUs (AMD EPYC).", "VASP, rev-vdW-DF2 relaxation (14 atoms, 4×4×4 k-mesh, 3 steps): 2.7 min on 16 vCPUs (AMD EPYC).", "VASP, rev-vdW-DF2 single point with band energies (14 atoms, 4×4×4 k-mesh, bands at 34 k-points): 3.8 min on 16 vCPUs (AMD EPYC).", "Together these used 2.3 vCPU-hours."]}}